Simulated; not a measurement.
{"formula": "Fe6Ge2B", "space_group": "P-62m", "property": "plasma frequency and Fermi velocity", "method": {"name": "r²SCAN", "program": "The DFT code and BoltzTraP2 26.3.1", "known_error": "In our tests on 28 metals, its plasma frequencies missed the measured ones by 13% in the median and were mostly too high, most of all in the magnets Fe and FeSn, at 1.7 and 2.6 times the measured."}, "notes": ["BoltzTraP2 interpolated the bands from 192 irreducible k-points. The sums over the Fermi surface are at 300 K, without spin–orbit coupling. The plasma frequency is Drude's, unscreened. All electrons are taken to have one mean free path λ, which isn't calculated. Correlations that make electrons heavier are left out.", "These are the figures of the magnetic order that is given, and can change much with that order.", "The remaining notes are on the crystal's structure and ground state.", "r²SCAN puts the magnetic metals Cr, Fe and Co too low in energy beside many of their compounds, so one that has been made can seem unstable, most of all where that element is among its competing phases.", "r²SCAN can give a metal moments that are too large, or that the real one lacks, and can choose the wrong order."], "values": {"plasma_frequency_eV": 3.19, "rms_fermi_velocity_1e5_m_per_s": 2.82, "resistivity_times_mean_free_path_1e-16_ohm_m2": 20.0, "lowest_plasma_frequency_eV": 2.94, "highest_plasma_frequency_eV": 3.3, "resistivity_times_mean_free_path_along_best_axis_1e-16_ohm_m2": 19.9, "resistivity_times_mean_free_path_along_worst_axis_1e-16_ohm_m2": 20.0, "spin_polarisation_of_current_percent": 61}, "structure": {"cell": {"a": 6.287, "c": 2.991}, "sites": [["Fe", "3f", 0.2376, 0, 0], ["Fe", "3g", 0.6295, 0, 0.5], ["Ge", "2c", "1/3", "2/3", 0], ["B", "1b", 0, 0, 0.5]], "relaxed_in": "r²SCAN", "starting_structure": "a calculated one from the Open Quantum Materials Database"}, "ground_state": {"method": "r²SCAN", "program": "dft", "energy_above_hull_meV_per_atom": 22, "magnetic_order": "ferromagnetic"}, "notes_on_the_results": {"notes": ["The plasma frequency is 3.30 eV in the ab plane and 2.94 along c, with a root mean square of 3.19.", "The resistivity times λ is 20.0 × 10⁻¹⁶ Ω m² in the ab plane and 19.9 along c, with a harmonic mean of 20.0.", "The mean plasma frequency is 2.86 eV for the majority spin and 1.42 eV for the minority spin, which add in squares. In these sums the two spins have 0.07 and 0.49 states per eV and atom, with root-mean-square velocities of 7.20 and 1.34 × 10⁵ m/s. With one relaxation time, the current's spin polarisation is 61%, in favour of the majority spin."]}, "run_times": {"this_property": ["r²SCAN single point with band energies, 3 runs (9 atoms, 1,088 k-points, spin-polarised): from 20 s (bands at 90 k-points) to 30 s (bands at 320 k-points) on 16 vCPUs (AMD EPYC), summing to 74 s.", "BoltzTraP2, band interpolation and Boltzmann transport, 2 runs (9 atoms, 14 bands): 25 s (90 irreducible k-points) and 25 s (192 irreducible k-points) on 4 vCPUs (Intel Xeon).", "Together these used 23 vCPU-minutes."]}}